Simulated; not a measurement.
{"formula": "La12Fe6In", "space_group": "Im-3", "property": "relaxed structure and formation energy", "method": {"name": "r²SCAN", "program": "dft", "known_error": "On magnetic metals in our tests, it missed measured formation enthalpies by 0.08 eV per atom and volumes by 2% on average. Its competing phases and elements may have used any of our builds. Put on one zero, their energies agreed within 0.13 meV per atom in nine of ten, but about one magnetic run in fifty ended in another state."}, "notes": ["A learned potential took the relaxation's first steps, and DFT finished it. No distortion of lower symmetry was looked for, except any that an order of spins or orbitals brings, so the crystal may be unstable against one.", "The hull is built from a list of measured and predicted phases of these elements, in the same method. Most of those were relaxed by a learned potential and then loosely by DFT, which in a few left the potential's cell as it was.", "In our tests the cohesive energies of 22 transition metals missed by 0.4 eV per atom on average, and a compound carries its elements' errors in proportion.", "The states at the Fermi level are averaged over about 0.1 eV.", "The formation energy is relative to double hcp La, ferromagnetic bcc Fe and tetragonal In.", "Our list of phases has no other structure of this formula, so none was compared.", "r²SCAN puts the magnetic metals Cr, Fe and Co too low in energy beside many of their compounds, so one that has been made can seem unstable, most of all where that element is among its competing phases. In our tests, the formation energies of CoSb, Co₂P, Zr₂Co, HfCo₂, FeGe, FeSi and Cr₃Si lay about 0.1 to 0.2 eV per atom above measured ones, but those of Pt's alloys with Cr or Fe (CrPt₃, FePt, FePt₃ and Fe₃Pt) lay about as far below.", "r²SCAN can give a metal moments that are too large, or that the real one lacks, and can choose the wrong order."], "caution": "Some of these results are doubtful; see the notes after them.", "structure": {"cell": {"a": 10.318}, "sites": [["La", "24g", 0, 0.1951, 0.2998], ["Fe", "12e", 0.1079, 0, 0.5], ["In", "2a", 0, 0, 0]], "relaxed_in": "r²SCAN", "before_relaxation": {"source": "a guess, made by putting other elements into a known structure and scaling its cell", "space_group": "Im-3", "cell": {"a": 10.219}, "sites": [["La", "24g", 0, 0.1886, 0.31], ["Fe", "12e", 0.1171, 0, 0.5], ["In", "2a", 0, 0, 0]]}}, "values": {"formation_energy_eV_per_atom": 0.066, "energy_above_hull_meV_per_atom": 148, "cohesive_energy_eV_per_atom": 4.02, "band_gap_eV": 0.0, "states_at_fermi_level_per_eV_per_atom": 0.97, "unenhanced_sommerfeld_coefficient_mJ_per_K2_per_mol_of_atoms": 2.28, "density_g_per_cm3": 6.4, "volume_Å3_per_atom": 28.91, "magnetic_order": "antiferromagnetic", "kind_of_order_is_decided_in_this_method": false, "net_moment_μB_per_formula_unit": 0.0, "dimensions_of_bonding": 3, "is_polar": false, "nearest_neighbours_Å": {"Fe–Fe": 2.23, "La–Fe": 2.9, "La–In": 3.69}, "neighbours": {"La": "4 Fe (1 at 2.90, 2 at 3.09 and 1 at 3.72 Å), 1 In at 3.69 Å and 10 La at 3.76 to 4.13 Å", "Fe": "1 Fe at 2.23 Å and 8 La (2 at 2.90, 4 at 3.09 and 2 at 3.72 Å)", "In": "12 La at 3.69 Å [icosahedron]"}, "lowest_mixture_of_other_formulas": [{"formula": "La", "share_of_atoms": 0.474}, {"formula": "Fe", "share_of_atoms": 0.316}, {"formula": "La3In", "space_group": "P6_3/mmc", "share_of_atoms": 0.21, "formation_energy_eV_per_atom": -0.392, "structure_is_by_analogy": true}], "energy_above_that_mixture_meV_per_atom": 148}, "notes_on_the_results": {"notes": ["The La₃In in the mixture lies 6 meV per atom below a measured form, which is in space group Pm-3m (COD 1538828).", "The magnetic order is undecided, since the lowest states are too close to rank with confidence.", "A non-collinear magnetic order, of which none was calculated, is likely to be lower.", "In its magnetic order, a distortion strains the crystal by up to 1.1% and shifts atoms by up to 0.05 Å, which is averaged out in the structure that is given."]}, "run_times": {"relaxation_and_ground_state": ["The learned potential PET-OMat, first guess at the structure, which DFT may not use (19 atoms): 9 s on 4 vCPUs (AMD EPYC).", "r²SCAN single point, 3 runs (19 atoms): from 16 s (4×4×4 k-mesh, light settings) to 34 s (4×4×4 k-mesh, spin-polarised, light settings) on 4 vCPUs (Intel Xeon), summing to 75 s.", "r²SCAN single point, 15 runs (spin-polarised): from 20 s to 3.0 min (both of those: 19 atoms, 4×4×4 k-mesh, light settings) on 16 vCPUs, summing to 16 min.", "r²SCAN relaxation, 3 runs (spin-polarised): from 46 s (19 atoms, 5×5×5 k-mesh, 5 steps) to 6.2 min (38 atoms, 54 k-points, 6 steps) on 16 vCPUs (Intel Xeon), summing to 10 min.", "r²SCAN single point with band energies (38 atoms, 108 k-points, bands at 72 k-points, spin-polarised): 3.5 min on 16 vCPUs (Intel Xeon).", "Together these used 8.0 vCPU-hours."]}}